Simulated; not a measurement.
{"formula": "Ba2AmTiO6", "space_group": "Fm-3m", "property": "band gap", "method": {"name": "HSE06, without phonons or spin–orbit coupling", "program": "our DFT code", "known_error": "We have no test on such magnets, and in our tests on four magnetic dioxides of actinides HSE06 missed the measured gap by 0.3 eV on average."}, "notes": ["Whether the gap is direct is judged in the zone of the magnetic cell, which is twice as large as the crystal's primitive cell and folds its bands.", "With americium this gap may depend on the code: in our one test, of its diiodide, VASP's was 0.4 eV narrower than our DFT code's.", "Spin–orbit coupling, which is left out, splits a partly filled f shell, and may change this gap markedly.", "The remaining notes are on the crystal's structure and ground state.", "Nearly all the compounds of Am from which the hull is built are copies of like elements' compounds, so a missing competing phase is likelier than usual.", "A partly filled 5f shell has several states in r²SCAN, and a calculation can end in one that is up to 0.1 eV per atom above the lowest, with another gap and another ranking of the magnetic orders. In our tests against measurement, r²SCAN bound trivalent americium too weakly, by about 0.8 eV for each Am atom, and tetravalent by 0.4. So it can make americium divalent where it really isn't.", "r²SCAN puts the filled 5f levels of americium too high and the empty ones too low, so the real gap may be much wider than r²SCAN's, as it was by 1.5 to 2 eV in our tests of three dioxides.", "r²SCAN can choose the wrong magnetic order, or give one to a crystal that really has none."], "caution": "The crystal's structure or ground state is in some doubt; see the notes after the results.", "values": {"band_gap_eV": 2.65, "gap_type": "indirect", "least_direct_gap_eV": 2.78, "band_gap_with_spin_orbit_eV": null}, "structure": {"cell": {"a": 8.375}, "sites": [["Ba", "8c", 0.25, 0.25, 0.25], ["Am", "4a", 0, 0, 0], ["Ti", "4b", 0.5, 0.5, 0.5], ["O", "24e", 0.2638, 0, 0]], "relaxed_in": "r²SCAN", "starting_structure": "a guess, made by putting other elements into another crystal's structure, with its cell estimated from like compounds, by learned potentials and a fit to DFT's volumes"}, "ground_state": {"method": "r²SCAN", "program": "our DFT code", "energy_above_hull_meV_per_atom": 25, "band_gap_eV": 0.97, "band_gap_with_spin_orbit_eV": 0.9, "magnetic_order": "antiferromagnetic"}, "notes_on_the_results": {"notes": ["HSE06 with spin–orbit coupling isn't set up here for magnets. The change that the coupling makes in r²SCAN would leave a gap of 2.58 eV, but what it does to this partly filled shell there needn't hold in HSE06.", "The remaining notes are on the crystal's structure and ground state.", "The ground state's moments on americium are the spins alone, without the orbital moments that spin–orbit coupling brings. The real moments on americium, and their order, may be quite different, or they may vanish.", "A distortion to a lower symmetry strains the crystal by up to 1.4% and shifts atoms by up to 0.04 Å, which is averaged out in the structure that is given."]}, "run_times": {"this_property": ["Our DFT code, HSE06 single point with band energies, 2 runs (20 atoms, 24 k-points, bands at 4 k-points, spin-polarised): 6.1 to 7.0 min each on 16 vCPUs (Intel Xeon).", "Our DFT code, PBEsol+U single point, 2 runs (20 atoms, 15 k-points, spin-polarised): 30 to 38 s each on 4 vCPUs (Intel Xeon).", "Our DFT code, PBEsol+U search for the lowest filling of the orbitals (20 atoms, 15 k-points, spin-polarised, light settings): 1.9 min on 4 vCPUs (Intel Xeon).", "Together these used 3.7 vCPU-hours."]}}